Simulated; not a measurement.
{"step": "H2* → 2 H*", "covered_by": "PF3*, 3 in the cell, or 2.9 a nm²", "face": "Ru(0001)", "about": "Part of a network of reactions for the thermal atomic layer deposition of Ru on itself. The slab was cut from the crystal at rev-vdW-DF2's lattice (a = 2.711, c = 4.276 Å), and is 6.4 Å thick, with its lowest 50% of atoms held. In rev-vdW-DF2's tests of this slab with Cl, CO and an adatom, a finer k-mesh than the energies' moved an energy of adsorption by up to 0.01 eV (0.5%), a wider cell (where the site was the same) by 0.01 eV (0.6%), and more held layers by 0.07 eV (3.3%), where the percentages are of those energies' mean size.", "method": "Plane-wave PAW DFT in our DFT code. rev-vdW-DF2 made the structures and vibrations, from starts that learned potentials proposed, and r²SCAN+rVV10, optB88-vdW and RPBE are single points on those structures. optB88-vdW is close kin to rev-vdW-DF2, so their agreement shows little. RPBE has no dispersion, so it binds large fragments too weakly, to the slab and to each other. A star marks what is adsorbed. Energies are electronic, with no zero-point energy unless they say so. PET-MAD ran with D3 dispersion. The slab is Ru64, with its lowest 32 atoms held, in a cell of 1.02 nm² by 22.5 Å, with a dipole correction. Its k-mesh is 2×2 shifted for structures and 3×3 shifted for energies, which are extrapolated from a Gaussian smearing of 0.2 eV. Each energy had a search for lower electronic states. rev-vdW-DF2's also tested for a magnet, and the other methods have spin only where it found one. In a bond or a structure the slab's atoms are marked (s) and the layer's (l), and z is from the slab's highest atom under the layer alone. Atoms count as bonded within 1.22 times the sum of their covalent radii plus 0.1 Å, and hollows of different stacking aren't told apart. Wavenumbers are with the slab held still, so by the reduced mass the stretch of a bond to one of its atoms is too low, by up to about half where that atom is much the lighter. The layer is held still too, so the stretch of a heavy atom's bond to one of its light atoms can be several times too low. The layer's copies are spectators, and whatever the equation names is added to them. Every structure has that same count, which stay whole on the slab but are arranged anew, and its energy is taken against the layer alone, as its own search arranged it, which needn't be the lowest way. What is added can squeeze the spectators into the rest of a small cell, which can cost more than on a wide face at this coverage. Only a metal atom that is added, bare or in a complex, may bond to spectators, and not if one of its ligands is their like. Any other bond to one counts as another species, and so as another step. Whether such a layer would form, or last at a process's temperature, isn't tested here. Each reactant and product is at its lowest found, in a cell of its own with the whole layer. But H2* was sought by landing the free molecule, so a lower form may lie behind a barrier. A path may pass through such a form, and the values still count from the given one.", "the_layer_alone_in_rev-vdW-DF2": {"copies_by_their_bonds": {"P to 1 Ru": 3}}, "search": "The learned potential PET-MAD began 18 scans and 40 guesses with the bonds half made, tried tops in 64 further arrangements of the spectators, and refined the lowest. DFT tried 3 of its lowest paths, and a lower one may exist. Moves between sites, of the spectators too, are taken to be faster than the step.", "known_errors": ["Against 15 barriers of small molecules on Ru, Rh, Ir and NiAl, derived from measurements (three are those of functionals that match molecular beams, one of them RPBE), the mean absolute error was 0.41 eV (46% of the mean size) in rev-vdW-DF2, 0.50 (55%) in r²SCAN+rVV10, 0.35 (39%) in optB88-vdW and 0.16 (18%) in RPBE. On average rev-vdW-DF2 put the 7 from the gas 0.56 eV (77%) too low, the 5 splittings on the surface 0.29 eV (31%) too low and the 3 recombinations 0.28 eV (22%) too high. In rev-vdW-DF2, 29 differences between them of over 0.2 eV (0.87 on average) were 58% off, and 86% had the right sign. So rev-vdW-DF2 missed our pass mark (0.2 eV and 25%, with differences under 50% off and 85% right in sign). RPBE met it. Trends between faces are barely tested. No measured case had a halogen, a precursor or a large ligand, or was on Mo or a silicide.", "That check is of clean faces. Among spectators only two values were checked, water's binding among O on Ru and CO's barrier to burning among O on Rh (with 0.44 of a layer, against the measured 0.5), and the mean absolute error was 0.18 eV (20% of the mean size) in rev-vdW-DF2, 0.33 (37%) in r²SCAN+rVV10, 0.18 (21%) in optB88-vdW and 0.27 (30%) in RPBE. These are too few for a pass.", "A lower arrangement may exist. A fragment that is no step's reactant has seldom had such a start.", "Of 161 random states and tops on covered faces, a search twice as long from another seed found one lower by over 0.1 eV for 29 (18%), by 1.12 eV at most, and only a higher one for 25. It found one for 1 of the 2 that had none.", "In 14 random cases with no spin in the narrower cells, VASP's r²SCAN+rVV10 gave the saddles' heights over their two ends within 0.008 eV of this program's on average (1.0% of their mean size), and 0.04 eV at worst."], "outcome": "The top is a saddle that was converged on DFT's forces, with a negative curvature along its mode. DFT relaxations from its two sides gave the structures before and after it. Those could stop at 0.05 eV/Å, so either may be a shelf and no true minimum.", "top_above_the_reactants_eV": {"covered": {"rev-vdW-DF2": 0.04, "r²SCAN+rVV10": 0.02, "optB88-vdW": 0.06, "RPBE": 0.05, "range": "0.04 eV, of values near zero (0.04 eV without RPBE)"}, "clean": {"rev-vdW-DF2": 0.04, "r²SCAN+rVV10": 0.02, "optB88-vdW": 0.05, "RPBE": 0.04}}, "top_above_the_free_molecule_eV": {"covered": {"rev-vdW-DF2": -0.49, "r²SCAN+rVV10": -0.67, "optB88-vdW": -0.4, "RPBE": -0.23, "range": "0.44 eV, 98% of their mean size (0.27 eV without RPBE)", "signs": "agree"}, "clean": {"rev-vdW-DF2": -0.49, "r²SCAN+rVV10": -0.67, "optB88-vdW": -0.39, "RPBE": -0.25}}, "top_above_the_products_eV": {"covered": {"rev-vdW-DF2": 0.69, "r²SCAN+rVV10": 0.66, "optB88-vdW": 0.65, "RPBE": 0.67, "range": "0.04 eV, 6% of their mean size (0.04 eV without RPBE)"}, "clean": {"rev-vdW-DF2": 0.75, "r²SCAN+rVV10": 0.79, "optB88-vdW": 0.72, "RPBE": 0.7}}, "reaction_energy_eV": {"covered": {"rev-vdW-DF2": -0.64, "r²SCAN+rVV10": -0.64, "optB88-vdW": -0.59, "RPBE": -0.61, "range": "0.05 eV, 8% of their mean size (0.05 eV without RPBE)", "signs": "agree"}, "clean": {"rev-vdW-DF2": -0.71, "r²SCAN+rVV10": -0.77, "optB88-vdW": -0.67, "RPBE": -0.66}}, "rise_of_the_top_from_the_clean_face_eV": {"rev-vdW-DF2": -0.01, "r²SCAN+rVV10": 0.0, "optB88-vdW": -0.01, "RPBE": 0.02, "range": "0.03 eV, of values near zero (0.01 eV without RPBE)", "signs": "too near zero to tell"}, "entrance": "PET-MAD pressed the molecule through the layer onto the slab and lifted it off in several ways, and DFT relaxed only the highest point of the lowest one or two, with the height of its centre held and springs that keep its bonds from stretching far, which can raise it. A point whose layer then moved by over 0.8 Å is passed over, so the easiest way in may be lower. It lay 4.7 Å from the slab, and at -0.01 eV against the free molecule in rev-vdW-DF2. So no clear barrier over the gas was seen, but the potential may hide one further in.", "rates": {"about": "By transition-state theory, at kT/h over the highest in free energy of the top and the two sides, with no tunnelling, diffusion or count of equivalent paths. Where two fragments meet, a constant is per site, and is to be multiplied by both coverages. The adsorbate's atoms vibrate harmonically on a rigid slab, with imaginary modes and those under 50 cm⁻¹ raised to that, which understates the entropy of what is loosely bound. They leave out the layer's own vibrations and the entropy of its arrangements.", "°C": [200, 300, 400], "forward": "In every method its free energy only falls, so it's at the theory's ceiling of kT/h, about 1e13 per s.", "backward": {"rev-vdW-DF2_zero_point_change_to_the_top_eV": -0.06, "rev-vdW-DF2_prefactor_over_the_top_at_300_°C_per_s": "1.1e+14", "log10_rate_constant_per_s": {"rev-vdW-DF2": [6.7, 8.1, 9.1], "r²SCAN+rVV10": [6.7, 8.1, 9.1], "optB88-vdW": [7.2, 8.5, 9.5], "RPBE": [7.0, 8.3, 9.3], "range": [0.5, 0.4, 0.4], "range_without_RPBE": [0.5, 0.4, 0.4]}}, "from_the_gas": {"about": "Of an ideal gas that is trapped at every collision, and then either leaves or takes this step, on 15 sites a nm². It assumes a free way to where the path begins, which may be a ready hole in the layer, so the real chance may be orders of magnitude lower.", "collisions_per_site_and_s_at_10_Pa": [57000.0, 52000.0, 48000.0], "log10_chance_per_collision_if_the_way_in_is_free": {"rev-vdW-DF2": [0.0, 0.0, 0.0], "r²SCAN+rVV10": [0.0, 0.0, 0.0], "optB88-vdW": [0.0, 0.0, 0.0], "RPBE": [0.0, 0.0, -0.1], "range": [0.0, 0.0, 0.1], "range_without_RPBE": [0.0, 0.0, 0.0]}}}, "in_rev-vdW-DF2": {"apart": {"H2*": "H to 1 Ru (×2)", "H*": "H to 3 Ru"}, "along_the_path": {"before": {"eV_against_the_top_on_the_structures_mesh": -0.05, "parting_H1–H2_Å": 0.91, "bonded": "H to 1 Ru (×2)"}, "top": {"eV_against_the_top_on_the_structures_mesh": 0.0, "parting_H1–H2_Å": 1.21, "bonded": "H to 1 Ru (×2)"}, "after": {"eV_against_the_top_on_the_structures_mesh": -0.68, "parting_H1–H2_Å": 2.72, "bonded": "H to 3 Ru (×2)"}}, "at_the_top": {"bonds_to_the_slab_Å": {"H1–Ru(s)": [1.65], "H2–Ru(s)": [1.66]}, "bader_charge_e": -0.11, "bader_charges_e": {"H1": -0.05, "H2": -0.05}, "work_function_eV": {"the_layer_alone": 5.68, "with_it": 5.61}, "wavenumbers_cm-1": "778i 129 186 289 1831 1913", "to_the_nearest_spectators_Å": ["H2–F(l) 3.10", "H1–F(l) 3.17", "H1–F(l) 4.26"], "structure_Å": "H1 0.00 0.00 1.54; H2 -1.16 0.34 1.49; Ru(s) -0.51 0.16 -0.03; F(l) -3.61 1.52 2.98; F(l) 2.23 -1.71 2.99; F(l) 1.56 3.68 3.01"}}, "doubts": ["Some of these results are doubtful; see the notes after them."], "notes_on_the_results": {"doubts": ["On PET-MAD 9 of 40 starts of H2* on the clean face broke up, so it may split as it lands. Its state is only the lowest that stayed whole."]}, "run_times": ["a search for a fragment's layers with the learned potential PET-MAD (96 atoms): 1,696 s on 16 vCPUs (AMD EPYC).", "anneals by molecular dynamics, and relaxations with a learned potential, and not DFT (76 atoms): 89 s on one shared H100.", "relaxations with a learned potential, and not DFT (76 atoms): 2 s on one shared H100.", "rev-vdW-DF2 relaxation of a slab in our DFT code, 4 runs (76 atoms): 71 to 138 s each on 16 vCPUs (AMD EPYC).", "rev-vdW-DF2 single point on a slab in our DFT code, with a search for lower electronic states, 3 runs (76 to 78 atoms): 54 to 539 s each on 16 vCPUs (AMD EPYC, Intel Xeon).", "a search for a fragment's poses with the learned potential PET-MAD (66 atoms): 158 s on 16 vCPUs (AMD EPYC).", "a search for a step's saddles with the learned potential PET-MAD, 2 runs (66 to 78 atoms): 365 to 1,307 s each on 16 vCPUs (AMD EPYC).", "a search for a fragment's poses among spectators with the learned potential PET-MAD (78 atoms): 477 s on 16 vCPUs (AMD EPYC).", "rev-vdW-DF2 search for a saddle and its ends in our DFT code, with the learned potential PET-MAD choosing the steps (78 atoms): 1,020 s on 16 vCPUs (AMD EPYC).", "r²SCAN+rVV10 single point on a slab in our DFT code, with a search for lower electronic states, 2 runs (76 to 78 atoms): 126 to 141 s each on 16 vCPUs (AMD EPYC).", "optB88-vdW single point on a slab in our DFT code, with a search for lower electronic states, 2 runs (76 to 78 atoms): 47 to 98 s each on 16 vCPUs (AMD EPYC, Intel Xeon).", "RPBE single point on a slab in our DFT code, with a search for lower electronic states, 2 runs (76 to 78 atoms): 32 to 48 s each on 16 vCPUs (AMD EPYC, Intel Xeon).", "rev-vdW-DF2 force constants of an adsorbate by finite differences in our DFT code (78 atoms): 295 s on 16 vCPUs (Intel Xeon)."]}